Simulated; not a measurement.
{"formula": "ScGaCr2O6", "space_group": "R3", "property": "effective masses", "method": {"name": "r²SCAN+U without spin–orbit coupling or phonons, as the bare bands' conductivity masses, averaged over each edge's carriers at 300 K", "program": "The DFT code and BoltzTraP2 26.3.1"}, "notes": ["A carrier's mass is the harmonic mean over directions.", "The distance to the next band is the least at one k-point, among the states within 0.1 eV of the edge.", "A density-of-states mass is that of one band with both spins which would hold as many carriers.", "The moments are held in their order, which a real crystal may have lost at 300 K. Another order, even of nearly the same energy, can halve or double a heavy mass.", "These masses can depend strongly on the U, and with the same U two codes differed by a quarter in one of our tests. Real carriers in such a crystal may hop as small polarons, which are left out.", "Coordinates of k are in the reciprocal axes of the conventional cell.", "The remaining notes are on the crystal's structure and ground state.", "In our tests on oxides, the gap in r²SCAN with a U missed measured ones by 0.5 eV on average, and was about as often too wide as too narrow.", "r²SCAN+U can choose the wrong magnetic order, or give one to a crystal that really has none."], "caution": "Some of these results are doubtful; see the notes after them.", "structure": {"cell": {"a": 5.079, "c": 13.655}, "sites": [["Sc", "3a", 0, 0, 0], ["Ga", "3a", 0, 0, 0.4956], ["Cr", "3a", 0, 0, 0.291], ["Cr", "3a", 0, 0, 0.7926], ["O", "9b", 0.0033, 0.3103, 0.8868], ["O", "9b", 0.0204, 0.7155, 0.39]], "relaxed_in": "r²SCAN+U (U = 1 eV on Cr)", "starting_structure": "a calculated one from the Alexandria database"}, "values": {"electron_mass_mₑ": 2.1, "electron_masses_by_direction_mₑ": {"in the ab plane": 1.9, "along c": 2.5}, "electron_density_of_states_mass_mₑ": 3.8, "effective_density_of_conduction_states_at_300_K_per_cm3": 1.9e+20, "conduction_bottom_at": "zone-boundary point k = (0, 0.5, 1)", "distance_to_the_next_conduction_band_of_its_spin_eV": 0.26, "distance_to_the_conduction_bottom_of_the_other_spin_eV": 0.52, "hole_mass_mₑ": 4.5, "hole_masses_by_direction_mₑ": {"in the ab plane": 6.2, "along c": 2.9}, "hole_density_of_states_mass_mₑ": 9.7, "effective_density_of_valence_states_at_300_K_per_cm3": 7.6e+20, "valence_top_at": "zone-boundary point k = (0, 0.5, 1)", "distance_to_the_next_valence_band_of_its_spin_eV": 0.02, "distance_to_the_valence_top_of_the_other_spin_eV": 1.35}, "ground_state": {"method": "r²SCAN+U", "program": "dft", "energy_above_hull_meV_per_atom": 38, "magnetic_order": "ferromagnetic"}, "notes_on_the_results": {"on_the_method": {"known_error": "We have no test on magnets or on bands as narrow as its holes', whose masses depend strongly on the functional and the U, and whose real carriers often hop as small polarons."}}, "run_times": {"this_property": ["r²SCAN+U single point with band energies, 6 runs (10 atoms, 8×8×8 k-mesh, spin-polarised): from 11 s (bands at 1 k-point) to 28 s (bands at 320 k-points) on 16 vCPUs (AMD EPYC), summing to 2.2 min.", "BoltzTraP2, band interpolation and Boltzmann transport (10 atoms, 6 bands, 614 irreducible k-points): 14 s on 4 vCPUs (AMD EPYC).", "Together these used 36 vCPU-minutes."]}}